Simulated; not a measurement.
{"formula": "Sc5GeTe4", "space_group": "I4/m", "property": "optical response and colour of a metal", "method": {"name": "r²SCAN", "program": "dft", "known_error": "In our tests on 21 metals, its reflectance near 633 nm missed the measured one by 4 percentage points in the median, but by 19 to 28 in copper, TiN and AuAl₂, and in an earlier test by 38 in VN."}, "notes": ["The spectrum is that of independent particles, without local fields or spin–orbit coupling. The free electrons' damping isn't calculated, but taken as 0.1 eV. The transitions between bands are smeared by 0.1 eV, and their lifetimes, which would smooth peaks and dips, are left out.", "A reflectance is a flat surface's at normal incidence, and the colour is that of its mirror reflection in daylight. They and ε are means over polarisations. The film is free-standing and has that mean ε, and the sunlight is AM1.5G. The sphere is far smaller than the wavelength, and a value for a range is a mean over photon energy.", "The lowest plasmon is taken as the first energy at which ε₁ rises through zero with an ε₂ under 2, or under 5 if that zero is sharp. The strongest peak of energy loss can lie far higher. Over 8 eV ε₁ often grazes zero, so the plasmon can be many eV wide, and another zero could have counted. Its energy hasn't been tested against measurement."], "values": {"unscreened_plasma_energy_of_free_electrons_eV": 3.31, "least_unscreened_plasma_energy_over_polarisations_eV": 2.93, "polarisation_of_plasmon_and_onset": "along c", "lowest_plasmon_eV": 16.88, "interband_onset_eV": null, "reflectance_percent": {"450 nm": 33, "550 nm": 34, "633 nm": 32, "650 nm": 32}, "permittivity_at_633_nm": {"ε1": 7.8, "ε2": 7.8}, "interband_ε2": {"0.5 eV": 16, "0.75 eV": 9.1, "1 eV": 5.5, "1.25 eV": 5.1, "1.5 eV": 5.1, "2 eV": 8.0, "3 eV": 9.0, "5 eV": 8.5}, "colour_CIELAB": {"L*": 65, "a*": -2, "b*": 1, "C*": 2}, "sunlight_absorbed_by_an_opaque_piece_percent": 61, "daylight_through_a_10_nm_film_percent": 43, "width_of_hyperbolic_range_eV": 0.0, "absorption_of_a_small_sphere_in_water_um2_per_um3": {"400 to 700 nm": 13, "700 to 1350 nm": 12}, "mean_interband_ε2_from_800_to_2500_nm": 7.3}, "structure": {"cell": {"a": 9.238, "c": 5.797}, "sites": [["Sc", "2a", 0, 0, 0], ["Sc", "8h", 0.2298, 0.4061, 0], ["Ge", "2b", 0, 0, 0.5], ["Te", "8h", 0.0932, 0.695, 0]], "relaxed_in": "r²SCAN", "starting_structure": "a calculated one from the Alexandria database"}, "ground_state": {"method": "r²SCAN", "program": "dft", "energy_above_hull_meV_per_atom": 26, "magnetic_order": "none"}, "notes_on_the_results": {"notes": ["The free electrons' plasma energy is 3.31 eV (2.9 across c and 4.0 along c). The plasmon is given for light polarised along c, where the crystal conducts best. That polarisation's ε₁ first rises through zero at 1.23 eV, but with an ε₂ of 4.5 that is too damped to count as a plasmon. With such a loss a zero counts only if its width is under a fifth of its energy, and this one's width is 0.50 eV. The lowest zero that is sharp, or has little loss, is the plasmon at 16.88 eV.", "Up to 8 eV, the mean ε₂ of the transitions between bands has a local peak of 10 at 4.0 eV. For light polarised along c, the ε₂ of the transitions between bands is already over 1 at 0.3 eV, the lowest energy that is looked at, so no onset is given. A clear window, in which it stays under 1 just above the plasmon, is looked for only where the plasmon lies under 5 eV.", "At 633 nm, depending on the polarisation, it reflects 34% across c and 30% along c, a contrast of 4 points.", "Between 0.5 and 5 eV, a small sphere of it in water absorbs with its most prominent peak at 1.10 eV, where its cross-section for each volume is 20 μm² per μm³ and ε is −3.3 + 4.1i for the polarisation that absorbs most. By 5 eV that cross-section has risen further, to 49. The sphere's plasmon needs ε₁ near −3.5 and a small ε₂.", "From 5.36 eV to 5.67 eV, ε₁ is negative for one polarisation and positive for another, and that is the widest of several such stretches. But to count as hyperbolic it has to be larger in size than ε₂ in both, and no such range is 0.05 eV wide. Within that stretch it comes nearest at 5.42 eV, where ε is 0.31 + 8.0i across c and −0.27 + 7.9i along c."]}, "run_times": {"this_property": ["r²SCAN single point with independent-particle optics (10 atoms, 256 k-points, 94 empty bands): 60 min on 4 vCPUs (AMD EPYC)."]}}